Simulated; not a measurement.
{"formula": "Ni3Sn", "space_group": "Pmmn", "property": "optical response and colour of a metal", "method": {"name": "r²SCAN", "program": "dft", "known_error": "In our tests on 21 metals, its reflectance near 633 nm missed the measured one by 4 percentage points in the median, but by 19 to 28 in copper, TiN and AuAl₂, and in an earlier test by 38 in VN."}, "notes": ["The spectrum is that of independent particles, without local fields or spin–orbit coupling. The free electrons' damping isn't calculated, but taken as 0.1 eV. The transitions between bands are smeared by 0.1 eV, and their lifetimes, which would smooth peaks and dips, are left out.", "A reflectance is a flat surface's at normal incidence, and the colour is that of its mirror reflection in daylight. They and ε are means over polarisations. The film is free-standing and has that mean ε, and the sunlight is AM1.5G. The sphere is far smaller than the wavelength, and a value for a range is a mean over photon energy.", "The lowest plasmon is taken as the first energy at which ε₁ rises through zero with an ε₂ under 2, or under 5 if that zero is sharp. The strongest peak of energy loss can lie far higher. Over 8 eV ε₁ often grazes zero, so the plasmon can be many eV wide, and another zero could have counted. Its energy hasn't been tested against measurement.", "The remaining notes are on the crystal's structure and ground state.", "A real form can lie above another if it is made at high pressure or temperature. DFT can also misrank two forms, as r²SCAN puts rutile above anatase, and hcp Co above bcc."], "caution": "The crystal's structure or ground state is in some doubt; see the notes after the results.", "structure": {"origin_choice": 2, "cell": {"a": 4.226, "b": 5.278, "c": 4.495}, "sites": [["Ni", "2a", 0.25, 0.25, 0.1957], ["Ni", "4e", 0.25, 0.5022, 0.6688], ["Sn", "2b", 0.25, 0.75, 0.1705]], "relaxed_in": "r²SCAN", "starting_structure": "a calculated one from the Materials Project"}, "values": {"unscreened_plasma_energy_of_free_electrons_eV": 4.56, "least_unscreened_plasma_energy_over_polarisations_eV": 4.11, "polarisation_of_plasmon_and_onset": "along a", "lowest_plasmon_eV": 15.65, "interband_onset_eV": null, "reflectance_percent": {"450 nm": 45, "550 nm": 56, "633 nm": 60, "650 nm": 61}, "permittivity_at_633_nm": {"ε1": -6.8, "ε2": 15}, "interband_ε2": {"0.5 eV": 70, "0.75 eV": 43, "1 eV": 33, "1.25 eV": 29, "1.5 eV": 24, "2 eV": 15, "3 eV": 7.4, "5 eV": 8.6}, "plasmonic_quality_−ε1/ε2_at_633_nm": 0.44, "colour_CIELAB": {"L*": 80, "a*": -1, "b*": 11, "C*": 11}, "sunlight_absorbed_by_an_opaque_piece_percent": 39, "daylight_through_a_10_nm_film_percent": 33, "width_of_hyperbolic_range_eV": 0.0, "absorption_of_a_small_sphere_in_water_um2_per_um3": {"400 to 700 nm": 25, "700 to 1350 nm": 5.1}, "mean_interband_ε2_from_800_to_2500_nm": 37}, "ground_state": {"method": "r²SCAN", "program": "dft", "energy_above_hull_meV_per_atom": 14, "magnetic_order": "none"}, "notes_on_the_results": {"notes": ["The free electrons' plasma energy is 4.56 eV (4.9 along a, 4.1 along b and 4.6 along c). The plasmon is given for light polarised along a, where the crystal conducts best. That polarisation's ε₁ first rises through zero at 2.97 eV, but with an ε₂ of 7.4 that is too damped to count as a plasmon. The lowest zero that is sharp, or has little loss, is the plasmon at 15.65 eV.", "Up to 8 eV, the mean ε₂ of the transitions between bands has a local peak of 9.7 at 4.6 eV. For light polarised along a, the ε₂ of the transitions between bands is already over 1 at 0.3 eV, the lowest energy that is looked at, so no onset is given. A clear window, in which it stays under 1 just above the plasmon, is looked for only where the plasmon lies under 5 eV.", "At 633 nm, depending on the polarisation, it reflects 61% along a, 57% along b and 62% along c, a contrast of 5 points.", "Between 0.5 and 5 eV, a small sphere of it in water absorbs with its most prominent peak at 3.12 eV, where its cross-section for each volume is 38 μm² per μm³ and ε is −0.52 + 6.5i for the polarisation that absorbs most. The sphere's plasmon needs ε₁ near −3.5 and a small ε₂.", "From 2.97 eV to 3.18 eV, ε₁ is negative for one polarisation and positive for another, and that is the widest of several such stretches. But to count as hyperbolic it has to be larger in size than ε₂ in both, and no such range is 0.05 eV wide. Within that stretch it comes nearest at 3.13 eV, where ε is 0.40 + 6.9i along a, −0.44 + 6.4i along b and 0.04 + 7.8i along c.", "The remaining notes are on the crystal's structure and ground state.", "Another structure of this formula, a measured one (COD 9014799) in space group Pm-3m, lies 9 meV per atom below the crystal."]}, "run_times": {"this_property": ["r²SCAN single point with independent-particle optics (8 atoms, 588 k-points, 63 empty bands): 34 min on 4 vCPUs (AMD EPYC)."]}}